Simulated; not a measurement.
{"formula": "Sr2Nb2O7", "space_group": "Cmc2_1", "property": "effective masses", "method": {"name": "r²SCAN without spin–orbit coupling or phonons, as the bare bands' conductivity masses, averaged over each edge's carriers at 300 K", "program": "The DFT code and BoltzTraP2 26.3.1"}, "notes": ["A carrier's mass is the harmonic mean over directions.", "The distance to the next band is the least at one k-point, among the states within 0.1 eV of the edge.", "Values are capped at 50 mₑ. A heavier mass is only rough, and the interpolation's noise can make it far too light.", "Coordinates of k are in the reciprocal axes of the conventional cell.", "The remaining notes are on the crystal's structure and ground state.", "In a wide-gap oxide of Ti, V, Nb, Ta, Mo or W, the gap in r²SCAN is typically 0 to 15% below the measured edge of absorption, by our tests."], "caution": "Some of these results are doubtful; see the notes after them.", "values": {"electron_mass_mₑ": 1.4, "electron_masses_by_direction_mₑ": {"along a": 0.65, "along c": 2.2, "along b": 5.7}, "electron_density_of_states_mass_mₑ": 1.5, "effective_density_of_conduction_states_at_300_K_per_cm3": 4.7e+19, "conduction_bottom_at": "Γ", "distance_to_the_next_conduction_band_eV": 0.08, "hole_mass_mₑ": 3.1, "hole_masses_by_direction_mₑ": {"along a": 1.2, "along c": 7.0, "along b": "over 50"}, "hole_density_of_states_mass_mₑ": 6.7, "effective_density_of_valence_states_at_300_K_per_cm3": 4.4e+20, "valence_top_at": "zone-boundary point k = (0.5, 0.5, 0)", "distance_to_the_next_valence_band_eV": 0.0}, "structure": {"cell": {"a": 3.961, "b": 26.88, "c": 5.736}, "sites": [["Sr", "4a", 0, 0.0515, 0], ["Sr", "4a", 0, 0.2078, 0.4339], ["Nb", "4a", 0, 0.3383, 0.4677], ["Nb", "4a", 0, 0.4419, 0.9989], ["O", "4a", 0, 0.0486, 0.5265], ["O", "4a", 0, 0.1508, 0.0029], ["O", "4a", 0, 0.2855, 0.6798], ["O", "4a", 0, 0.3001, 0.2056], ["O", "4a", 0, 0.3895, 0.7947], ["O", "4a", 0, 0.4073, 0.3027], ["O", "4a", 0, 0.4924, 0.752]], "relaxed_in": "r²SCAN", "starting_structure": "a measured one from the Crystallography Open Database"}, "ground_state": {"method": "r²SCAN", "program": "dft", "energy_above_hull_meV_per_atom": 0, "magnetic_order": "none"}, "notes_on_the_results": {"notes": ["Holes, whose edge lies at the zone-boundary point k = (0.5, 0.5, 0): 1.22 mₑ along a, 7.03 along c and 170 along b, with a harmonic mean of 3.11. Their density-of-states mass, with all bands and valleys, is 6.70 mₑ. At the edge's own wavevector, the next band lies 0.02 eV lower. Among the states within 0.1 eV of the edge, that vertical distance falls to zero."], "on_the_method": {"known_error": "We have no test on bands as narrow as its holes', whose masses depend strongly on the functional, and whose real carriers often hop as small polarons, while in our tests the electrons' masses of 12 semiconductors were 8% off HSE06's."}}, "run_times": {"this_property": ["r²SCAN single point with band energies, 4 runs (22 atoms, 40 k-points): from 27 s (bands at 62 k-points) to 1.7 min (bands at 320 k-points) on 16 vCPUs, summing to 4.5 min.", "r²SCAN single point with band energies (22 atoms, 40 k-points, bands at 1 k-point): 13 s on 4 vCPUs (AMD EPYC).", "BoltzTraP2, band interpolation and Boltzmann transport (22 atoms, 8 bands, 182 irreducible k-points): 4 s on 4 vCPUs (AMD EPYC).", "Together these used 74 vCPU-minutes."]}}